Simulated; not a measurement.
{"formula": "MgCrV3S8", "space_group": "R3m", "property": "magnetic ground state among collinear orders", "method": {"name": "r²SCAN", "program": "dft", "known_error": "On metals of V to Ni other than oxides and halides in our tests, it told rightly whether a magnet has a net moment or is an antiferromagnet in 82 of 96, made strong magnets' net moments 14% too large on average, and gave moments to 13 of 22 that have no magnetic order. Its competing phases and elements may have used one too. Put on one zero, their energies agreed within 0.13 meV per atom in nine of ten, but about one magnetic run in fifty ended in another state."}, "notes": ["The moments are spins alone, and a site's is that within a sphere whose radius is about 0.4 of its atom's shortest bond.", "A label such as S1 counts that element's sites, in the structure's order.", "The polarisation is averaged over about 0.1 eV.", "Without a U, r²SCAN can turn an insulating sulfide or selenide with moments into a metal, as r²SCAN did GaV₄S₈ in our tests, though most such metals had no gap in HSE06 either.", "r²SCAN can give a metal moments that are too large, or that the real one lacks, and can choose the wrong order."], "caution": "Some of these results are doubtful; see the notes after them.", "values": {"magnetic_order": "ferromagnetic", "kind_of_order_is_decided_in_this_method": false, "net_moment_μB_per_formula_unit": 7.0, "magnetisation_T": 0.34, "site_moments_μB": {"Cr": 2.76, "V": 1.34, "S1": -0.07, "S2": -0.09, "S3": -0.12, "S4": -0.09}, "spin_polarisation_at_fermi_level_percent": 100, "whole_band_gap_of_the_insulating_spin_eV": 1.07, "list_of_orders": [{"order": "parallel spins", "energy_meV_per_magnetic_atom": 0}, {"order": "spins opposed in all of the Cr–V pairs at 3.34 Å and none at 3.73 Å", "energy_meV_per_magnetic_atom": 4.9}, {"order": "spins opposed in none of the Cr–V pairs at 3.34 Å and 1/3 at 3.73 Å", "energy_meV_per_magnetic_atom": 16.8}, {"order": "Cr opposed to V (spins opposed in all of the Cr–V pairs at 3.34 Å and all at 3.73 Å)", "energy_meV_per_magnetic_atom": 19.5}]}, "structure": {"cell": {"a": 6.945, "c": 17.455}, "sites": [["Mg", "3a", 0, 0, 0], ["Cr", "3a", 0, 0, 0.3707], ["V", "9b", 0.1861, 0.8139, 0.1995], ["S", "3a", 0, 0, 0.1355], ["S", "3a", 0, 0, 0.6194], ["S", "9b", 0.1621, 0.8379, 0.454], ["S", "9b", 0.1826, 0.8174, 0.9466]], "relaxed_in": "r²SCAN", "starting_structure": "a calculated one from the Materials Project"}, "ground_state": {"method": "r²SCAN", "program": "dft", "energy_above_hull_meV_per_atom": 39}, "notes_on_the_results": {"notes": ["By their coarse meshes of k-points, the list's energies can be several meV off.", "The magnetic order is undecided, since the lowest states are too close to rank with confidence. One of them has opposed spins and no net moment, and the values are for another.", "This is the lowest state found from 11 collinear starts. The list's distances and energies, per Cr or V atom, are from rougher runs with fewer k-points, on the structure relaxed from parallel spins. With the two compared states relaxed and with the full k-points, the best other state lies 1.2 meV per Cr or V atom higher. The list leaves out further states, from +25 up.", "It is a half-metal, with its gap in the minority spin."]}}